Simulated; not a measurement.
{"property": "migration barrier of a dopant or an impurity", "host": "Rh", "host_structure": "fcc", "guest": "Re", "defect": "Re on a site of Rh, paired with a vacancy of Rh", "definition": "The highest point of the lowest path that was found on which the guest can travel without end in at least one direction, counted from the defect's lowest form (a form is a relaxed local minimum). As for diffusion in equilibrium, the path needn't pass through that form, though a guest that starts there has to get out of it first. Only paths on which the vacancy stays within 3.9 Å of the guest's site count, so the path has any way that the vacancy needs round the guest as well as their exchange. It leaves out the energy to form the vacancy.", "method": "Plane-wave PAW DFT in our DFT code, on the host's r²SCAN lattice, with the supercell fixed and all atoms free. Forms were relaxed from many starts and joined by climbing-image elastic bands, in r²SCAN at 420 eV, in 108 sites with 2×2×2 k-points. In all it took 7 relaxations and 8 bands in r²SCAN. r²SCAN's barrier is from single points on the deciding structures, at 520 eV with 4×4×4 k-points. It has no spin polarisation. There is no zero-point, thermal, spin–orbit or added dispersion term.", "known_errors": "r²SCAN missed 10 measured activation energies of solutes in Cu and Al by 0.23 eV on average (at worst 0.56 too low). No other host was checked. The search can miss a lower form or path. A second one, with other random starts and twice the effort, moved 3 of 97 barriers by over 0.1 eV. VASP, on the same structures, came within 0.02 eV of 18 r²SCAN barriers of closed-shell defects in hosts with a gap, on average, and 0.11 at worst.", "migration_barrier_eV": {"r2SCAN": 2.67}, "r2SCAN_barrier_is_for_travel": "in all three dimensions", "highest_hop_in_which_the_guest_moves": {"top_over_the_lowest_form_eV": {"r2SCAN": 2.67}, "top_over_its_own_lower_end_in_r2SCAN_as_relaxed_eV": 2.5}, "diffusion_by_thermal_vacancies": {"about": "The activation energy is the formation energy, less the binding (positive if they attract), plus the migration barrier, all in r²SCAN.", "r2SCAN_vacancy_formation_eV": 1.81, "r2SCAN_binding_of_the_lowest_pair_eV": -0.01, "r2SCAN_activation_energy_eV": 4.49}, "directions": {"about": "These are r²SCAN's as relaxed, and those by extent count from form A. Directions and planes are in the conventional cell, and stand for their equivalents, which together may span more dimensions than one path does. All but the lowest had a lighter search, and so are upper bounds.", "r2SCAN_barriers_by_extent_of_travel_eV": {"in all three dimensions": 2.57}}, "path": {"about": "Structures and energies here are r²SCAN's as relaxed, before the final single points, and energies count from form A. A letter stands for all of a form's copies by symmetry, and a hop may be taken either way. Up to five of the lowest forms are listed, with those on the path. Other atoms than those named may lie well off their sites.", "forms": {"A": {"r2SCAN_energy_eV": 0.0, "is": "Re on a site of Rh, with a site of Rh empty 3.8 Å from its own. Nearest to the guest are 12 Rh at 2.65 to 2.68 Å."}, "B": {"r2SCAN_energy_eV": 0.07, "is": "Re on a site of Rh, with a site of Rh empty 2.7 Å from its own. Nearest to the guest are 11 Rh at 2.62 to 2.67 Å."}}, "hops": [{"hop": 1, "between": ["B", "A"], "largest_moves": "Rh by 2.6 Å", "r2SCAN_energies_along_it_eV": [0.07, 0.49, 1.37, 1.89, 1.59, 0.89, 0.34, 0.0]}, {"hop": 2, "between": ["B", "B"], "largest_moves": "Re by 2.7 Å", "r2SCAN_energies_along_it_eV": [0.07, 0.55, 1.89, 2.57, 2.11, 1.18, 0.39, 0.07], "is_the_highest": true}], "a_sequence_of_hops_that_repeats": [1, 2, 1], "at_the_highest_saddle": "Nearest to the guest are 4 Rh at 2.40 to 2.46 Å and 2 Rh at 2.76 Å."}, "r2SCAN_as_relaxed_by_sites_in_the_supercell_eV": {"108": 2.57}, "structures": {"about": "The cells are the host's r²SCAN ones. The atoms are those within 4.5 Å of the guest, in Å from it, as r²SCAN relaxed them. The saddle needn't lie beside the lowest form.", "space_group": "Fm-3m (225)", "conventional_cell_ang": [[3.8, 0.0, 0.0], [0.0, 3.8, 0.0], [0.0, 0.0, 3.8]], "supercell_ang": [[0.0, 0.0, 11.4], [11.4, 0.0, 0.0], [0.0, 11.4, 0.0]], "lowest_form": ["Re 0.00 0.00 0.00", "Rh -1.89 -1.86 0.00", "Rh -1.89 1.86 0.00", "Rh -1.89 0.00 1.86", "Rh -1.89 0.00 -1.86", "Rh 0.02 -1.88 -1.88", "Rh 0.02 -1.88 1.88", "Rh 0.02 1.88 1.88", "Rh 0.02 1.88 -1.88", "Rh 1.91 1.88 0.00", "Rh 1.91 -1.88 0.00", "Rh 1.91 0.00 -1.88", "Rh 1.91 0.00 1.88", "Rh 0.02 0.00 -3.80", "Rh 0.02 -3.80 0.00", "Rh 0.02 3.80 0.00", "Rh 0.02 0.00 3.80", "Rh 3.85 0.00 0.00"], "highest_saddle": ["Re 0.00 0.00 0.00", "Rh -0.87 0.87 2.06", "Rh -0.87 0.87 -2.06", "Rh 1.05 -1.05 1.95", "Rh 1.05 -1.05 -1.95", "Rh -2.65 0.77 0.00", "Rh -0.77 2.65 0.00", "Rh 0.99 -2.88 0.00", "Rh 2.88 -0.99 0.00", "Rh 1.07 2.72 1.89", "Rh -2.72 -1.07 1.89", "Rh 1.07 2.72 -1.89", "Rh -2.72 -1.07 -1.89", "Rh -0.86 -2.94 1.89", "Rh 2.94 0.86 1.89", "Rh -0.86 -2.94 -1.89", "Rh 2.94 0.86 -1.89", "Rh -2.73 -2.94 0.00", "Rh 2.94 2.73 0.00", "Rh -0.87 -1.07 3.82", "Rh 1.07 0.87 3.82", "Rh -0.87 -1.07 -3.82", "Rh 1.07 0.87 -3.82", "Rh -2.75 2.75 1.91", "Rh -2.75 2.75 -1.91"]}, "warnings_in_any_run_including_those_set_aside": {"cutoff_below_recommended": "The cutoff of 420 eV is below the recommended 500 eV."}, "run_times": ["a stretch of the search, which is many r²SCAN relaxations and elastic bands, in our DFT code, 2 runs (107 atoms): 1,247 to 6,588 s each on 16 vCPUs (AMD EPYC).", "r²SCAN single point, at the higher cutoff and on the finer mesh, in our DFT code, 3 runs (107 atoms): 355 to 500 s each on 16 vCPUs (AMD EPYC).", "r²SCAN relaxation and single point of a cell without the pair, in our DFT code, 3 runs (107 to 108 atoms): 448 to 517 s each on 16 vCPUs (AMD EPYC)."]}